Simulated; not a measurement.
{"formula": "TbPdAl", "space_group": "P-62m", "property": "relaxed structure and formation energy", "method": {"name": "r²SCAN", "program": "our DFT code", "known_error": "On compounds of trivalent lanthanides with 4f in the core in our tests, it missed measured volumes by 1.5% and five formation enthalpies by 0.1 eV per atom on average. Its competing phases and elements may have used one too. Put on one zero, their energies agreed within 0.13 meV per atom in nine of ten, but about one magnetic run in fifty ended in another state."}, "notes": ["A learned potential took the relaxation's first steps, and DFT finished it. No distortion of lower symmetry was looked for, except any that an order of spins or orbitals brings, so the crystal may be unstable against one.", "The hull is built from a list of measured and predicted phases of these elements, in the same method. Most of those were relaxed by a learned potential and then loosely by DFT, which in a few left the potential's cell as it was.", "The states at the Fermi level are averaged over about 0.1 eV.", "A label such as Pd1 counts that element's sites, in the structure's order.", "A real form can lie above another if it is made at high pressure or temperature. DFT can also misrank two forms, as r²SCAN puts rutile above anatase, and hcp Co above bcc.", "Tb is calculated as trivalent, with its 4f electrons held in the core, so their moment and levels are left out. Its PAW file is pslibrary's, regenerated with an added f projector that was set by agreement with VASP.", "Holding 4f in the core leaves false steps in formation energy from one lanthanide to the next. The energy above the hull mostly cancels these steps. A frozen 4f shell overstates the lanthanides' contraction. In our r²SCAN tests against measured cells, insulators' volumes were typically 2% too large with Pr or Nd and 1 to 2% too small with Dy to Tm, against 0.5% too large with Y, La or Lu."], "values": {"formation_energy_eV_per_atom": -0.916, "energy_above_hull_meV_per_atom": 11, "band_gap_eV": 0.0, "states_at_fermi_level_per_eV_per_atom": 0.63, "unenhanced_sommerfeld_coefficient_mJ_per_K2_per_mol_of_atoms": 1.49, "density_g_per_cm3": 8.16, "volume_Å3_per_atom": 19.83, "magnetic_order_without_4f_moments": "none", "dimensions_of_bonding": 3, "is_polar": false, "nearest_neighbours_Å": {"Pd–Al": 2.64, "Tb–Pd": 2.95}, "neighbours": {"Tb": "5 Pd (1 at 2.95 and 4 at 2.96 Å), 6 Al (2 at 3.22 and 4 at 3.29 Å) and 4 Tb at 3.67 Å", "Pd1": "6 Al at 2.64 Å and 3 Tb at 2.95 Å", "Pd2": "3 Al at 2.78 Å and 6 Tb at 2.96 Å", "Al": "4 Pd (2 at 2.64 and 2 at 2.78 Å), 2 Al at 2.85 Å and 6 Tb (2 at 3.22 and 4 at 3.29 Å)"}, "lowest_mixture_of_other_formulas": [{"formula": "Tb2Pd2Al", "space_group": "Immm", "share_of_atoms": 0.556, "formation_energy_eV_per_atom": -0.909, "structure_is_by_analogy": true}, {"formula": "TbPdAl2", "space_group": "Cmcm", "share_of_atoms": 0.444, "formation_energy_eV_per_atom": -0.836, "structure_is_by_analogy": true}], "energy_above_that_mixture_meV_per_atom": -39}, "structure": {"cell": {"a": 7.062, "c": 4.131}, "sites": [["Tb", "3f", 0.4172, 0, 0], ["Pd", "1a", 0, 0, 0], ["Pd", "2d", "1/3", "2/3", 0.5], ["Al", "3g", 0.7671, 0, 0.5]], "relaxed_in": "r²SCAN", "before_relaxation": {"source": "a calculated one from the Materials Project", "space_group": "P-62m", "cell": {"a": 7.14, "c": 4.053}, "sites": [["Tb", "3f", 0.4172, 0, 0], ["Pd", "1a", 0, 0, 0], ["Pd", "2d", "1/3", "2/3", 0.5], ["Al", "3g", 0.7656, 0, 0.5]]}}, "measured": ["The measured magnetic order is antiferromagnetic, by neutron diffraction, at low temperature (quoted by Gupta and Suresh, arXiv:1408.3238, 2014). The calculation holds the 4f electrons of Tb in the core, and so leaves out their moments.", "The measured Néel temperature is 43 K, by magnetic susceptibility (quoted by Gupta and Suresh, arXiv:1408.3238, 2014). The calculation holds the 4f electrons of Tb in the core, and so leaves out their moments.", "A real order can be non-collinear, or repeat over a longer distance than any of the few arrangements that are calculated."], "notes_on_the_results": {"notes": ["The formation energy is relative to hcp Tb (taken without spin, though weak 5d moments would lower it by about 20 meV per atom), fcc Pd (ferromagnetic in r²SCAN, unlike the real metal; the moments lower it by about 10 meV per atom) and fcc Al.", "The crystal lies 11 meV per atom above another structure of this formula, one from the Materials Project in space group Pnma. That structure has a formation energy of −0.927 eV per atom and 19.8 Å³ per atom, and is listed with 12 atoms in its primitive cell. On its own mesh of k-points, that structure's gap is zero in r²SCAN. The Materials Project or the COD lists a sample in that space group.", "The relaxed crystal is itself among the listed phases, one from the Materials Project, and the Materials Project or the COD lists a sample in its space group.", "No lower state came from starting with parallel or opposed spins."]}, "run_times": {"relaxation_and_ground_state": ["The learned potential PET-OMat, first guess at the structure, which DFT may not use (9 atoms): 7 s on 4 vCPUs (Intel Xeon).", "Our DFT code, r²SCAN single point, 14 runs: from 10 s (9 atoms, 225 k-points, light settings) to 38 s (18 atoms, 5×5×5 k-mesh, spin-polarised, light settings) on 4 vCPUs (AMD EPYC), summing to 4.6 min.", "Our DFT code, r²SCAN single point, 5 runs (18 atoms, spin-polarised, light settings): from 10 s (5×5×5 k-mesh) to 50 s (162 k-points) on 16 vCPUs (AMD EPYC), summing to 2.0 min.", "Our DFT code, r²SCAN relaxation, 2 runs (9 atoms): 19 s (243 k-points, 4 steps) and 45 s (250 k-points, 12 steps) on 4 vCPUs (AMD EPYC).", "Our DFT code, r²SCAN relaxation (9 atoms, 588 k-points, 5 steps): 13 s on 16 vCPUs (AMD EPYC).", "Our DFT code, r²SCAN single point with band energies (9 atoms, 360 k-points, bands at 134 k-points): 14 s on 16 vCPUs (AMD EPYC).", "Together these used 63 vCPU-minutes."]}}